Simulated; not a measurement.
{"formula": "HfRh4", "space_group": "I4/m", "property": "electric field gradients and quadrupole couplings", "method": {"name": "r²SCAN", "program": "dft", "known_error": "In our tests on 74 crystals, 83 quadrupole couplings of various elements lay typically 10% from the measured ones, and within 25% four times in five, though small ones can be far off."}, "notes": ["The gradients are for atoms at rest. Vzz is the tensor's principal value of largest size. A coupling is the size of eQVzz/h, for the isotope's tabulated quadrupole moment Q (Stone, IAEA, INDC(NDS)-0833, 2021).", "Spin–orbit coupling is left out, which can move the gradients at and beside Hf. In our tests it moved some heavy elements' by next to nothing, and Bi's in Bi₂Se₃ by over half."], "caution": "Some of these results are doubtful; see the notes after them.", "structure": {"cell": {"a": 6.144, "c": 3.943}, "sites": [["Hf", "2a", 0, 0, 0], ["Rh", "8h", 0.1928, 0.3997, 0]], "relaxed_in": "r²SCAN", "starting_structure": "a calculated one from the Alexandria database"}, "values": {"sites": {"Hf": {"Vzz_1e21_V_per_m2": 2.49, "asymmetry": 0.0, "Vzz_axis": "along c", "isotope": "177Hf", "quadrupole_coupling_size_MHz": 203, "highest_NQR_line_MHz": 43.5}, "Rh": {"Vzz_1e21_V_per_m2": 3.03, "asymmetry": 0.71}}}, "ground_state": {"method": "r²SCAN", "program": "dft", "energy_above_hull_meV_per_atom": 97, "magnetic_order": "none"}, "notes_on_the_results": {"notes": ["At Rh, a coarser mesh of k-points may change the gradient by up to a quarter, or by 0.04 × 10²¹ V/m² where it is small."]}, "run_times": {"this_property": ["r²SCAN single point with electric field gradients (5 atoms, 5,324 k-points): 24 s on 16 vCPUs (Intel Xeon).", "r²SCAN single point with electric field gradients (5 atoms, 2,592 k-points): 41 s on 4 vCPUs (Intel Xeon).", "Together these used 9.1 vCPU-minutes."]}}